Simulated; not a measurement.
{"formula": "Eu2GeMoO8", "space_group": "I-4", "property": "Bader charges", "method": {"name": "r²SCAN, with Bader's analysis of the density", "program": "our DFT code", "known_error": "In our tests on over 100 crystals, our DFT code's and VASP's mean charges of an element differed by 0.01 e in the median, and by about 0.3 e at most, in perchlorates, where our DFT code's match a calculation with all the electrons."}, "notes": ["Sites are numbered by element in the order of the structure's list, and are given only where an element's atoms differ by 0.05 e or more.", "A Bader charge is not an oxidation state: in a salt it's usually smaller, and in an alloy it also counts how the atoms share the space.", "Our own script averages the atoms' charges, and gives any maximum of the density on a bond between two like atoms of a non-metal or metalloid to those atoms.", "The remaining notes are on the crystal's structure and ground state.", "r²SCAN puts Eu's filled 4f levels too high, which narrows the gap of a compound of divalent Eu or closes it, and its volume can be 5% too small. It also binds trivalent Eu too weakly, by about 0.6 eV for each Eu atom beyond its usual error, in our test against measurement.", "Beside the open 4f shell of trivalent Ce, Eu or Yb, the gap in r²SCAN usually opens at the 4f levels, and was 4 to 8 times too narrow in our tests on five oxides.", "r²SCAN can choose the wrong magnetic order, or give one to a crystal that really has none."], "caution": "The crystal's structure or ground state is in some doubt; see the notes after the results.", "values": {"mean_charges_e": {"Eu": 2.18, "Ge": 2.45, "Mo": 2.8, "O": -1.2}, "charges_of_unlike_sites_e": {"O1": -1.09, "O2": -1.31}, "mean_basin_volumes_Å3": {"Eu": 14.3, "Ge": 7.3, "Mo": 9.4, "O": 13.0}}, "structure": {"cell": {"a": 5.168, "c": 11.205}, "sites": [["Eu", "2a", 0, 0, 0], ["Eu", "2c", 0, 0.5, 0.25], ["Ge", "2b", 0, 0, 0.5], ["Mo", "2d", 0, 0.5, 0.75], ["O", "8g", 0.1516, 0.2474, 0.8322], ["O", "8g", 0.1621, 0.761, 0.4133]], "relaxed_in": "r²SCAN", "starting_structure": "a guess, made by putting other elements into another crystal's structure, and relaxing or resizing it with learned potentials"}, "ground_state": {"method": "r²SCAN", "program": "our DFT code", "energy_above_hull_meV_per_atom": 0, "magnetic_order": "ferromagnetic"}, "notes_on_the_results": {"notes": ["The remaining notes are on the crystal's structure and ground state.", "Its Eu has a moment of about 6 μB, which marks it as trivalent, or nearly so. The real trivalent ion has no moment in its ground state, since its orbital moment, which is left out here, cancels its spin. r²SCAN also puts its one empty majority-spin 4f level at or just above the Fermi level, which closes any real gap or makes it far too narrow."]}, "run_times": {"this_property": ["Our DFT code, r²SCAN single point with Bader charges (12 atoms, 256 k-points, spin-polarised): 3.9 min on 4 vCPUs (Intel Xeon)."]}}